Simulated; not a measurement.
{"formula": "NbIr2Cu", "space_group": "I4/mmm", "property": "Bader charges", "method": {"name": "r²SCAN, with Bader's analysis of the density", "program": "our DFT code", "known_error": "In our tests on over 100 crystals, our DFT code's and VASP's mean charges of an element differed by 0.01 e in the median, and by about 0.3 e at most, in perchlorates, where our DFT code's match a calculation with all the electrons."}, "notes": ["A Bader charge is not an oxidation state: in a salt it's usually smaller, and in an alloy it also counts how the atoms share the space.", "Our own script averages the atoms' charges, and gives any maximum of the density on a bond between two like atoms of a non-metal or metalloid to those atoms.", "Electrons between the atoms, as in an electride, count as an atom's unless the density has a maximum there.", "The values leave out spin–orbit coupling."], "values": {"mean_charges_e": {"Nb": 1.59, "Ir": -0.86, "Cu": 0.13}, "mean_basin_volumes_Å3": {"Nb": 11.5, "Ir": 17.8, "Cu": 10.7}}, "structure": {"cell": {"a": 3.98, "c": 7.301}, "sites": [["Nb", "2a", 0, 0, 0], ["Ir", "4d", 0, 0.5, 0.25], ["Cu", "2b", 0, 0, 0.5]], "relaxed_in": "r²SCAN", "starting_structure": "a calculated one from the Alexandria database"}, "ground_state": {"method": "r²SCAN", "program": "our DFT code", "energy_above_hull_meV_per_atom": 61, "magnetic_order": "none"}, "run_times": {"this_property": ["Our DFT code, r²SCAN single point with Bader charges (4 atoms, 3,456 k-points): 21 s on 4 vCPUs (AMD EPYC)."]}}